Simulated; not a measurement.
{"formula": "Sr2SnSe2S2", "space_group": "P2_1/m", "property": "band gap under pressure", "method": {"name": "r²SCAN+rVV10, from cells of slightly less and more volume with the shape and atoms relaxed, at 0 K", "program": "dft", "known_error": "In our tests of r²SCAN on nine mostly stiff crystals without moments, the gap's dE/d ln V was on average 1.0 eV from the measured one and its dE/dP 7 meV per GPa, though a soft crystal's error per GPa can be many times that."}, "notes": ["The slopes leave out spin–orbit coupling, which can change them.", "The remaining notes are on the crystal's structure and ground state.", "The gap in r²SCAN+rVV10 is typically 20 to 30% too narrow, by our tests."], "caution": "Some of these results are doubtful; see the notes after them.", "structure": {"cell": {"a": 7.109, "b": 6.882, "c": 8.317, "beta": 107.14}, "sites": [["Sr", "2e", 0.2206, 0.25, 0.0589], ["Sr", "2e", 0.2201, 0.25, 0.5516], ["Sn", "2e", 0.7567, 0.25, 0.1888], ["Se", "2e", 0.5773, 0.25, 0.4035], ["Se", "2e", 0.5699, 0.25, 0.8848], ["S", "4f", 0.005, 0.4923, 0.7508]], "relaxed_in": "r²SCAN+rVV10", "starting_structure": "a guess, made by putting other elements into a known structure and scaling its cell"}, "values": {"gap_slope_with_pressure_meV_per_GPa": -10.5, "gap_slope_with_log_volume_eV": 0.37, "least_direct_gap_slope_with_log_volume_eV": 0.37, "hydrostatic_bulk_modulus_GPa": 35.3}, "ground_state": {"method": "r²SCAN+rVV10", "program": "dft", "energy_above_hull_meV_per_atom": 40, "band_gap_eV": 1.87, "band_gap_with_spin_orbit_eV": 1.85, "magnetic_order": "none"}, "notes_on_the_results": {"notes": ["With 2% less and more volume (steps of 0.02 in ln V), and the shape and atoms relaxed, the pressure changes by +0.74 and −0.67 GPa, which is a bulk modulus of 35.3 GPa. Each 1% of volume changes a by 0.29%, b by 0.42% and c by 0.29%, and the angles too.", "The r²SCAN+rVV10 gap changes by −10 meV when squeezed and by +5 meV when stretched, so dE/d ln V is 0.37 eV and dE/dP is −10.5 meV per GPa. The two sides differ, so that slope is rough.", "The gap stays direct, so the least direct gap has nearly the same slope.", "Its elastic constants didn't settle whether the structure is mechanically stable, and these results are for it with its symmetry kept.", "A slope of under 1 eV in the volume is within the method's error, so even its sign is unsure.", "The remaining notes are on the crystal's structure and ground state.", "The crystal's relaxation moved far from the starting structure."]}, "run_times": {"this_property": ["r²SCAN+rVV10 relaxation in a fixed cell, 9 runs (14 atoms, 96 k-points): from 13 s (3 steps) to 26 s (5 steps) on 16 vCPUs (AMD EPYC), summing to 2.6 min.", "r²SCAN+rVV10 single point with band energies, 3 runs (14 atoms, 24 k-points, bands at 49 k-points): 9 to 11 s each on 16 vCPUs (AMD EPYC), summing to 30 s.", "Together these used 50 vCPU-minutes."]}}